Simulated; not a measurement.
{"formula": "Li2BeH4", "space_group": "P2_1/c", "property": "phonon spectrum", "method": {"name": "harmonic phonons by finite displacements in r²SCAN", "program": "The DFT code for the forces and phonopy 4.13 for the interpolation, with our own scripts for the force constants and sums", "known_error": "In our tests of r²SCAN on insulators without moments, the highest optical frequency at Γ, without any longitudinal shift, was typically 1.3% from the measured one (91 crystals) and the entropy at 298 K 1.2% (62), with nine in ten within about 6 and 4%, but one soft polar mode was 30% too low."}, "notes": ["The force constants are from frozen waves at 8 distinct wavevectors, on a superlattice that is at least 13 Å across.", "The LO–TO splitting is from Born charges and ε∞ found by perturbation theory with r²SCAN.", "The optical frequencies at Γ are without the shift of the longitudinal modes.", "The sums over the modes are given whether or not the crystal survives to each temperature, and leave out anharmonicity and thermal expansion.", "An instability between the calculated wavevectors could be missed, as could a weak one to a uniform strain.", "The Debye temperature is that of a Debye spectrum with the same mean frequency, and can lie far from the usual one, which rests on the sound waves.", "The dispersion's lines are in the reciprocal axes of the conventional cell, and run from Γ up to the wave that doubles the primitive cell. A point with * is interpolated, which is least sure for the lowest branches, and can make a real mode imaginary. At ζ = 0 the longitudinal modes have their shift for that direction. Only the lowest and the highest modes are listed, and … stands for the rest.", "Wavevectors q are in the reciprocal axes of the conventional cell.", "The remaining notes are on the crystal's structure and ground state.", "The gap in r²SCAN is typically 20 to 30% too narrow, by our tests."], "caution": "The crystal's structure or ground state is in some doubt; see the notes after the results.", "values": {"has_imaginary_modes": false, "highest_frequency_cm-1": 1818, "optical_frequencies_at_gamma_cm-1": [85, 105, 108, 116, 125, 126, 131, 142, 156, 166, 173, 184, 187, 189, 194, 199, 212, 219, 221, 222, 232, 233, 234, 239, 244, 245, 250, 254, 257, 261, 263, 278, 278, 280, 283, 289, 294, 298, 298, 309, 313, 321, 327, 331, 338, 338, 341, 341, 356, 358, 363, 364, 366, 370, 372, 377, 379, 386, 388, 396, 410, 419, 423, 426, 430, 442, 443, 461, 468, 503, 512, 515, 523, 539, 540, 553, 562, 583, 583, 585, 589, 606, 608, 615, 618, 631, 639, 646, 659, 679, 688, 729, 737, 834, 854, 857, 873, 904, 910, 918, 919, 946, 955, 968, 971, 973, 976, 985, 990, 1001, 1003, 1005, 1006, 1009, 1015, 1016, 1024, 1031, 1049, 1053, 1060, 1069, 1071, 1072, 1081, 1086, 1096, 1112, 1113, 1120, 1128, 1140, 1156, 1633, 1654, 1659, 1660, 1666, 1673, 1678, 1679, 1684, 1686, 1696, 1696, 1700, 1702, 1709, 1715, 1717, 1719, 1719, 1731, 1735, 1740, 1740, 1741, 1746, 1748, 1751, 1767, 1778, 1779, 1780, 1798], "highest_longitudinal_frequency_at_gamma_cm-1": 1818, "frequencies_at_zone_boundary_cm-1": {"q = (1/2, 0, 0)": [64, 91, 101, 101, 116, 118, 129, 147, 149, 156, 158, 168, 174, 177, 179, 182, 182, 191, 198, 212, 216, 219, 220, 223, 227, 231, 233, 240, 244, 245, 245, 260, 261, 264, 272, 273, 278, 280, 290, 290, 293, 303, 305, 310, 319, 328, 335, 342, 344, 344, 350, 352, 356, 365, 370, 371, 384, 387, 391, 395, 396, 400, 400, 410, 412, 423, 429, 438, 438, 439, 462, 473, 505, 509, 515, 519, 528, 548, 559, 571, 581, 581, 590, 596, 607, 607, 618, 624, 639, 641, 651, 653, 680, 689, 726, 736, 860, 860, 862, 880, 910, 915, 918, 922, 947, 958, 962, 965, 982, 988, 989, 992, 996, 1000, 1003, 1008, 1012, 1024, 1025, 1025, 1045, 1050, 1053, 1057, 1069, 1070, 1076, 1077, 1090, 1102, 1113, 1114, 1120, 1130, 1139, 1152, 1633, 1652, 1660, 1660, 1665, 1673, 1677, 1678, 1682, 1686, 1692, 1694, 1701, 1702, 1710, 1716, 1722, 1725, 1727, 1729, 1741, 1741, 1745, 1753, 1753, 1760, 1763, 1765, 1778, 1782, 1786, 1798], "q = (0, 1/2, 0)": [79, 79, 103, 103, 114, 114, 124, 124, 131, 131, 146, 146, 170, 170, 179, 179, 184, 184, 195, 195, 219, 219, 223, 223, 231, 231, 235, 235, 257, 257, 260, 260, 266, 266, 268, 268, 281, 281, 291, 291, 305, 305, 314, 314, 316, 316, 321, 321, 339, 339, 350, 350, 354, 354, 366, 366, 376, 376, 381, 381, 391, 391, 412, 412, 424, 424, 429, 429, 459, 459, 486, 486, 514, 514, 534, 534, 544, 544, 555, 555, 577, 577, 583, 583, 598, 598, 619, 619, 627, 627, 676, 676, 690, 690, 703, 703, 844, 844, 866, 866, 908, 908, 918, 918, 959, 959, 966, 966, 979, 979, 996, 996, 1003, 1003, 1007, 1007, 1024, 1024, 1030, 1030, 1041, 1041, 1060, 1060, 1070, 1070, 1074, 1074, 1091, 1091, 1120, 1120, 1131, 1131, 1155, 1155, 1642, 1642, 1659, 1659, 1672, 1672, 1682, 1682, 1692, 1692, 1699, 1699, 1706, 1706, 1709, 1709, 1719, 1719, 1727, 1727, 1740, 1740, 1743, 1743, 1747, 1747, 1753, 1753, 1786, 1786, 1811, 1811], "q = (0, 1/2, 1/2)": [82, 82, 85, 85, 120, 120, 121, 121, 132, 132, 133, 133, 168, 168, 172, 172, 193, 193, 213, 213, 218, 218, 234, 234, 240, 240, 244, 244, 250, 250, 251, 251, 269, 269, 279, 279, 291, 291, 292, 292, 300, 300, 304, 304, 314, 314, 325, 325, 331, 331, 344, 344, 360, 360, 363, 363, 377, 377, 386, 386, 396, 396, 404, 404, 422, 422, 426, 426, 467, 467, 479, 479, 515, 515, 525, 525, 530, 530, 558, 558, 582, 582, 592, 592, 606, 606, 610, 610, 630, 630, 669, 669, 694, 694, 707, 707, 854, 854, 857, 857, 912, 912, 918, 918, 957, 957, 966, 966, 981, 981, 990, 990, 1007, 1007, 1009, 1009, 1020, 1020, 1025, 1025, 1053, 1053, 1053, 1053, 1066, 1066, 1074, 1074, 1108, 1108, 1111, 1111, 1140, 1140, 1142, 1142, 1654, 1654, 1657, 1657, 1675, 1675, 1680, 1680, 1693, 1693, 1697, 1697, 1705, 1705, 1711, 1711, 1712, 1712, 1727, 1727, 1739, 1739, 1745, 1745, 1748, 1748, 1752, 1752, 1791, 1791, 1801, 1801], "q = (0, 0, 1/2)": [84, 84, 94, 94, 111, 111, 120, 120, 135, 135, 140, 140, 152, 152, 179, 179, 193, 193, 210, 210, 219, 219, 230, 230, 235, 235, 239, 239, 245, 245, 250, 250, 270, 270, 274, 274, 286, 286, 293, 293, 303, 303, 312, 312, 322, 322, 335, 335, 341, 341, 352, 352, 357, 357, 367, 367, 374, 374, 385, 385, 393, 393, 413, 413, 418, 418, 437, 437, 448, 448, 470, 470, 507, 507, 516, 516, 542, 542, 553, 553, 580, 580, 589, 589, 608, 608, 623, 623, 632, 632, 658, 658, 680, 680, 734, 734, 848, 848, 864, 864, 912, 912, 932, 932, 954, 954, 967, 967, 982, 982, 988, 988, 1001, 1001, 1007, 1007, 1018, 1018, 1020, 1020, 1042, 1042, 1061, 1061, 1068, 1068, 1078, 1078, 1106, 1106, 1116, 1116, 1123, 1123, 1149, 1149, 1655, 1655, 1669, 1669, 1672, 1672, 1682, 1682, 1684, 1684, 1697, 1697, 1704, 1704, 1710, 1710, 1720, 1720, 1734, 1734, 1737, 1737, 1742, 1742, 1745, 1745, 1769, 1769, 1777, 1777, 1792, 1792], "q = (1/2, 1/2, 0)": [89, 89, 113, 113, 136, 136, 151, 151, 155, 155, 159, 159, 170, 170, 172, 172, 181, 181, 210, 210, 213, 213, 226, 226, 232, 232, 240, 240, 248, 248, 259, 259, 264, 264, 272, 272, 278, 278, 287, 287, 291, 291, 303, 303, 316, 316, 321, 321, 345, 345, 354, 354, 359, 359, 365, 365, 372, 372, 386, 386, 401, 401, 408, 408, 422, 422, 431, 431, 457, 457, 469, 469, 513, 513, 526, 526, 545, 545, 563, 563, 578, 578, 593, 593, 603, 603, 614, 614, 632, 632, 679, 679, 692, 692, 698, 698, 856, 856, 870, 870, 910, 910, 918, 918, 951, 951, 971, 971, 986, 986, 991, 991, 1005, 1005, 1013, 1013, 1014, 1014, 1026, 1026, 1044, 1044, 1056, 1056, 1069, 1069, 1075, 1075, 1093, 1093, 1120, 1120, 1129, 1129, 1144, 1144, 1638, 1638, 1662, 1662, 1667, 1667, 1683, 1683, 1687, 1687, 1693, 1693, 1705, 1705, 1707, 1707, 1721, 1721, 1730, 1730, 1743, 1743, 1745, 1745, 1751, 1751, 1766, 1766, 1782, 1782, 1799, 1799], "q = (1/2, 0, 1/2)": [92, 92, 105, 105, 120, 120, 136, 136, 147, 147, 163, 163, 170, 170, 189, 189, 191, 191, 208, 208, 215, 215, 223, 223, 230, 230, 235, 235, 249, 249, 250, 250, 265, 265, 270, 270, 275, 275, 290, 290, 296, 296, 319, 319, 324, 324, 335, 335, 344, 344, 358, 358, 361, 361, 367, 367, 382, 382, 385, 385, 400, 400, 404, 404, 418, 418, 420, 420, 450, 450, 465, 465, 502, 502, 531, 531, 543, 543, 554, 554, 572, 572, 593, 593, 599, 599, 627, 627, 641, 641, 660, 660, 681, 681, 732, 732, 857, 857, 874, 874, 916, 916, 918, 918, 952, 952, 964, 964, 983, 983, 992, 992, 998, 998, 1005, 1005, 1015, 1015, 1032, 1032, 1043, 1043, 1061, 1061, 1065, 1065, 1077, 1077, 1105, 1105, 1116, 1116, 1120, 1120, 1146, 1146, 1648, 1648, 1662, 1662, 1671, 1671, 1679, 1679, 1686, 1686, 1692, 1692, 1702, 1702, 1714, 1714, 1715, 1715, 1730, 1730, 1739, 1739, 1751, 1751, 1756, 1756, 1765, 1765, 1773, 1773, 1796, 1796], "q = (1/2, 1/2, 1/2)": [94, 94, 102, 102, 129, 129, 135, 135, 157, 157, 157, 157, 167, 167, 176, 176, 197, 197, 198, 198, 210, 210, 227, 227, 229, 229, 256, 256, 258, 258, 266, 266, 268, 268, 276, 276, 279, 279, 289, 289, 292, 292, 298, 298, 319, 319, 327, 327, 334, 334, 350, 350, 363, 363, 364, 364, 374, 374, 375, 375, 405, 405, 406, 406, 423, 423, 430, 430, 449, 449, 474, 474, 508, 508, 525, 525, 547, 547, 563, 563, 584, 584, 593, 593, 599, 599, 615, 615, 623, 623, 682, 682, 686, 686, 707, 707, 862, 862, 864, 864, 913, 913, 917, 917, 949, 949, 975, 975, 979, 979, 994, 994, 1004, 1004, 1008, 1008, 1015, 1015, 1031, 1031, 1052, 1052, 1054, 1054, 1063, 1063, 1076, 1076, 1105, 1105, 1113, 1113, 1133, 1133, 1141, 1141, 1647, 1647, 1658, 1658, 1673, 1673, 1684, 1684, 1688, 1688, 1691, 1691, 1704, 1704, 1707, 1707, 1715, 1715, 1730, 1730, 1742, 1742, 1748, 1748, 1750, 1750, 1768, 1768, 1778, 1778, 1799, 1799]}, "dispersion_cm-1": {"(ζ, 0, 0)": {"ζ = 0": [0, 0, 0, 85, 105, 108, 116, 125, 126, 131, 142, 161, 166, 173, 184, 188, 189, "…", 1778, 1779, 1779, 1783, 1798], "ζ = 1/4*": [48, 58, 81, 101, 113, 117, 117, 130, 133, 149, 153, 154, 170, 173, 176, "…", 1771, 1780, 1781, 1784, 1798], "ζ = 1/2": [64, 91, 101, 101, 116, 118, 129, 147, 149, 156, 158, 168, 174, 177, 179, "…", 1765, 1778, 1782, 1786, 1798]}, "(0, ζ, 0)": {"ζ = 0": [0, 0, 0, 85, 105, 108, 118, 126, 126, 131, 142, 156, 167, 173, 184, 187, 189, "…", 1778, 1779, 1780, 1798, 1818], "ζ = 1/4*": [41, 56, 89, 90, 106, 114, 117, 125, 129, 131, 140, 147, 163, 172, 182, "…", 1763, 1781, 1789, 1802, 1816], "ζ = 1/2": [79, 79, 103, 103, 114, 114, 124, 124, 131, 131, 146, 146, 170, 170, 179, 179, 185, 185, 195, 195, 219, 219, 223, 223, 231, 231, 235, 235, 257, 257, "…", 1743, 1743, 1747, 1747, 1753, 1753, 1786, 1786, 1811, 1811]}, "(0, 0, ζ)": {"ζ = 0": [0, 0, 0, 85, 105, 108, 116, 125, 126, 131, 142, 158, 166, 173, 184, 189, 189, "…", 1767, 1778, 1779, 1787, 1798], "ζ = 1/4*": [46, 55, 77, 89, 102, 116, 119, 122, 128, 133, 137, 142, 167, 168, 178, "…", 1768, 1778, 1778, 1788, 1797], "ζ = 1/2": [84, 84, 94, 94, 111, 111, 120, 120, 135, 135, 140, 140, 152, 152, 179, 179, 193, 193, 210, 210, 219, 219, 230, 230, 235, 235, 239, 239, 245, 245, "…", 1742, 1742, 1745, 1745, 1769, 1769, 1777, 1777, 1792, 1792]}}, "density_of_states": {"bin_width_cm-1": 100, "percent_of_modes": [2, 9, 14, 12, 6, 8, 6, 1, 2, 7, 10, 4, 0, 0, 0, 0, 7, 12, 0]}, "mean_frequency_cm-1": 773, "mean_frequency_by_element_cm-1": {"Li": 289, "Be": 515, "H": 1080}, "debye_temperature_of_the_mean_frequency_K": 1484, "widest_gap_cm-1": 477, "branch_groups": [{"branches": 96, "range_cm-1": [0, 737], "kinetic_energy_percent": {"Li": 50, "H": 30, "Be": 20}}, {"branches": 4, "range_cm-1": [834, 882], "kinetic_energy_percent": {"H": 82, "Be": 17}}, {"branches": 36, "range_cm-1": [904, 1156], "kinetic_energy_percent": {"H": 94}}, {"branches": 32, "range_cm-1": [1633, 1818], "kinetic_energy_percent": {"H": 93}}], "zero_point_energy_meV_per_atom": 143.8, "vibrational_free_energy_meV_per_atom": {"50 K": 144, "100 K": 143, "200 K": 139, "298 K": 130, "600 K": 80, "1000 K": -30}, "vibrational_entropy_J_per_K_mol_atoms": {"50 K": 0.4, "100 K": 2.0, "200 K": 6.3, "298 K": 10.5, "600 K": 21.1, "1000 K": 31.4}, "isochoric_heat_capacity_J_per_K_mol_atoms": {"50 K": 1.1, "100 K": 3.9, "200 K": 8.8, "298 K": 12.1, "600 K": 18.3, "1000 K": 21.8}, "isochoric_specific_heat_at_298_K_J_per_g_K": 3.16, "mean_on_site_force_constant_N_per_m": {"Li": 43, "Be": 240, "H": 83}, "rms_displacement_along_one_axis_at_298_K_Å": {"Li": 0.17, "Be": 0.118, "H": 0.183}, "rms_displacement_along_one_axis_at_0_K_Å": {"Li": 0.104, "Be": 0.077, "H": 0.148}, "rms_displacement_by_axis_at_298_K_Å": {"Li": {"a": 0.179, "b": 0.164, "c": 0.167}, "Be": {"a": 0.119, "b": 0.115, "c": 0.12}, "H": {"a": 0.188, "b": 0.175, "c": 0.188}}}, "structure": {"cell": {"a": 6.959, "b": 8.258, "c": 8.187, "beta": 92.92}, "sites": [["Li", "4e", 0.0807, 0.073, 0.2943], ["Li", "4e", 0.1822, 0.0749, 0.9414], ["Li", "4e", 0.3422, 0.0902, 0.5906], ["Li", "4e", 0.379, 0.7151, 0.5888], ["Be", "4e", 0.0158, 0.7068, 0.9349], ["Be", "4e", 0.4663, 0.0696, 0.2001], ["H", "4e", 0.0395, 0.1302, 0.7165], ["H", "4e", 0.0517, 0.6248, 0.4093], ["H", "4e", 0.1509, 0.2032, 0.4703], ["H", "4e", 0.1678, 0.6277, 0.027], ["H", "4e", 0.2824, 0.4954, 0.6504], ["H", "4e", 0.4014, 0.0585, 0.8259], ["H", "4e", 0.4733, 0.0921, 0.374], ["H", "4e", 0.4868, 0.717, 0.3781]], "relaxed_in": "r²SCAN", "starting_structure": "a measured one, of the deuterated compound, from the Crystallography Open Database"}, "ground_state": {"method": "r²SCAN", "program": "dft", "energy_above_hull_meV_per_atom": 0, "magnetic_order": "none"}, "notes_on_the_results": {"notes": ["The zone's boundary is listed only where a wave doubles the cell. The softest mode there has 72% of its kinetic energy on Li, 14% on H and 13% on Be. Li moves furthest.", "The remaining notes are on the crystal's structure and ground state.", "Learned potentials relaxed some other structures of this formula and put them higher, and DFT didn't calculate them, so one may still be lower."]}, "run_times": {"this_property": ["r²SCAN single point, 384 runs: from 8 s (56 atoms, 32 k-points) to 19 s (112 atoms, 16 k-points) on 16 vCPUs (AMD EPYC), summing to 85 min.", "r²SCAN DFPT permittivity and Born charges with their ground state (56 atoms, 24 k-points, further k-points of its own for the field's response): 18 s on 16 vCPUs (AMD EPYC).", "phonopy, phonon spectrum and thermal properties from given force constants (56 atoms): 24 s on 4 vCPUs (AMD EPYC).", "phonopy, phonon density of states from given force constants (56 atoms): 9 s on 4 vCPUs (AMD EPYC).", "phonopy, phonon dispersion from given force constants (56 atoms): 3 s on 4 vCPUs (AMD EPYC).", "Together these used 23 vCPU-hours."]}}